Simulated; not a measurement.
{"film": "porous organosilicate glass (SiCOH) with two methyl groups to three Si", "gas": "HF", "bond": "Si–O", "reaction": "Si–O + HF → Si–F + H–O", "method": "Plane-wave PAW DFT in VASP 6.6.1, at Γ, in fixed periodic cells with one molecule and no spin. The learned potential PET-MAD, with D3(BJ), proposed paths from each bond's roomiest sides, chose the bonds that DFT repeats, and chose the optimiser's steps. r²SCAN+rVV10 converged every minimum and saddle on its own forces at 400 eV, and relaxed down both sides of each saddle. Vibrations, and the energies that an outcome or a doubt quotes, are also at those settings. The other energies are single points at those structures, at 600 eV and with harder PAW datasets for most non-metals, in r²SCAN+rVV10, r²SCAN, rev-vdW-DF2 and PBE0-D3(BJ), of which the last three may prefer other structures. The top and the products were also tried as a triplet and with opposed spins, in r²SCAN+rVV10.", "cells": "The film is modelled by 5 periodic cells, with no surface, which were chosen from 12 for a low energy and a wide gap. Each was built from chosen groups, with no dangling bond, by Wooten, Winer and Weaire's bond switching on our own rough springs, at a chosen 1.12 g/cm³ and around a pore about 1 nm wide, so its chemistry is assumed, and a deposited film has more defects. The learned potential PET-MAD-S 1.6 then relaxed each, with or without a brief anneal, and kept whichever of 50 or more local disturbances lowered it, and r²SCAN+rVV10 relaxed it to zero stress. This record uses 3 of them, with their atoms relaxed again in VASP.", "atoms_in_a_cell": {"Si": 27, "C": 18, "O": 45, "H": 54}, "check_against_measurements": "These reactions missed our check against the literature, which is thin, and covers only H₂O and H₂ at Si–O, Ge–O, Si–Si and Si–N. With zero-point energies, r²SCAN+rVV10's lowest energies of reaction were 0.5 to 1.6 eV under four measured enthalpies, in silica, a sodium silicate and amorphous silicon, with one sign right. That mean error of 1.1 eV, or 530% of their size, misses both our first mark of 35% and the looser 0.3 eV that replaced it. Looking afterwards, we found each measured value between our lowest and typical ones, so these quickly made cells' most strained bonds are probably weaker than those that such measurements see. Only two of three measured orders were right, as H₂ came out harder to free from silicon than from its nitride. Two barriers met their mark of 25% on average, which says little: H₂'s release from silicon was 36% too high, and SiO₂'s typical barrier for H₂O matched a value that a model only extrapolates from the growth of cracks.", "known_errors": "In 14 such reactions of small molecules, all four functionals put the top too low against CCSD(T), by 0.16 to 0.23 eV on average (12 to 18%). So their agreement doesn't bound the error, and a rate may be 10³ to 10⁴ times too high at 25 °C, though tunnelling would raise the true one. Their energies of reaction were 0.03 to 0.05 eV off (4 to 8%). At 26 bonds in films, none of them a sulphide or selenide, our second DFT code agreed in r²SCAN+rVV10 to about 0.01 eV (1 to 2%). So did a 2×2×2 mesh, but for In₂O₃ and silicon's Si–Si, where it was 0.05 to 0.08 eV higher (3 to 13%). The search can miss the molecule's lowest pose near a bond, which leaves a barrier too low. The rest is by the learned potential. In a cell twice as wide, tops moved by 0.05 eV on average (3%) and products by 0.08 eV (13%), mostly down. The choice of random bonds leaves a typical value unsure by about 0.2 eV (11% of a top, and 27% of an energy of reaction), and a lowest value depends on these cells' few most strained bonds. In eight cases of silicon's compounds with no metal, a search with twice the effort moved no lowest or median top or energy of reaction by over 0.07 eV (7% of their mean size).", "definitions": "The molecule H–Y splits across one of the film's bonds M–X, to give M–Y and X–H. Here M is Si, X is O, and Y is the molecule's F. Energies over the free gas include the strain of making room in a cell of fixed volume, which a surface would spare, and which can outweigh the bonds' own energies in a dense film or for a large molecule. The molecule reacts alone, inside the film. A second molecule, a surface, a charge or a radical can lower the barrier greatly. Other reactions, as where H goes to an atom that isn't bonded to M, weren't searched, and may be easier or end lower. These products too may lie lower once they have moved further apart. The top is the path's highest saddle, and the barrier counts from the lowest minimum found before it, which is usually the intact molecule near the bond or bound to M. Its way through the film to that minimum isn't included, and may be the slower step. The potential also proposed other forms of the molecule and of the products near the path's two ends, and the ways between those and the path weren't followed. The energy of reaction is that of the products' lowest form found. Where the film relaxed lower once the gas was taken away, energies count from that. Rates are for one bond, by harmonic transition-state theory, with no tunnelling or back reaction. Only the molecule, M, X and X's own H vibrate, none more softly than 60 cm⁻¹. A prefactor goes with the barrier as given, and so holds the zero-point term. The rate at 1 bar is the rate once there times the chance that a molecule is there, in equilibrium with an ideal gas, and free energies have each gas at 1 bar. The film needn't last at these temperatures.", "search": "The cells have 270 such bonds. The potential searched 24 at random, and 24 more whose tops or products were their cell's lowest in a quicker look at the rest. At the random ones it found a saddle at 24. Those counts aren't DFT's.", "summary_eV": {"the lowest top over the free gas": {"r²SCAN+rVV10": 0.61, "r²SCAN": 0.74, "rev-vdW-DF2": 0.63, "PBE0-D3(BJ)": 0.8}, "the barrier at the bond with the lowest top": {"r²SCAN+rVV10": 1.1, "r²SCAN": 1.12, "rev-vdW-DF2": 1.03, "PBE0-D3(BJ)": 1.19}, "the lowest energy of reaction": {"r²SCAN+rVV10": -0.67, "r²SCAN": -0.6, "rev-vdW-DF2": -0.63, "PBE0-D3(BJ)": -0.64}, "a typical top over the free gas": {"r²SCAN+rVV10": 0.89, "r²SCAN": 1.02, "rev-vdW-DF2": 0.9, "PBE0-D3(BJ)": 1.04, "note": "It's over 3 bonds."}, "a typical barrier": {"r²SCAN+rVV10": 1.35, "r²SCAN": 1.39, "rev-vdW-DF2": 1.32, "PBE0-D3(BJ)": 1.45, "note": "It's over 3 bonds."}, "a typical energy of reaction": {"r²SCAN+rVV10": -0.31, "r²SCAN": -0.2, "rev-vdW-DF2": -0.2, "PBE0-D3(BJ)": -0.18, "note": "It's over 3 bonds."}}, "methods_agree_on": {"the sign of the lowest energy of reaction": true, "the sign of a typical energy of reaction": true, "the order of the bonds' tops": true, "the order of their energies of reaction": false}, "bonds": [{"cell": 1, "atoms_M_and_X": [20, 90], "chosen_for": "being typical", "outcome": "The path has 2 saddles. The barrier counts from another minimum of the molecule's, which lies 0.05 eV under the path's start. With the rest of the film held, the reacting atoms have no unstable vibration at the top, so their softest stands in for it, and any rate is rougher.", "over_the_free_gas_and_the_bare_film_eV": {"before the top": {"r²SCAN+rVV10": -0.49, "r²SCAN": -0.41, "rev-vdW-DF2": -0.46, "PBE0-D3(BJ)": -0.46}, "top": {"r²SCAN+rVV10": 0.91, "r²SCAN": 1.03, "rev-vdW-DF2": 0.9, "PBE0-D3(BJ)": 1.05}, "products": {"r²SCAN+rVV10": -0.35, "r²SCAN": -0.26, "rev-vdW-DF2": -0.25, "PBE0-D3(BJ)": -0.25}}, "barrier_eV": {"r²SCAN+rVV10": 1.41, "r²SCAN": 1.44, "rev-vdW-DF2": 1.36, "PBE0-D3(BJ)": 1.5}, "r²SCAN+rVV10": {"zero-point_energies_to_add_eV": {"before the top": 0.07, "top": 0.04, "products": 0.09}, "each_step's_start,_saddle_and_end_over_the_path's_start,_at_the_search's_settings,_eV": [[0.0, 1.29, 1.26], [1.26, 1.26, 0.13]], "bare_film": {"M's_neighbours_Å": "O 1.62, O 1.63, O 1.63, C 1.84", "X's_neighbours_Å": "Si 1.62, Si 1.62", "angles_at_X_from_M_degrees": [139], "distances_Å": {"M–X": 1.62}, "Bader_charges": {"M": 3.16, "X": -1.64}, "gap_at_Γ_eV": {"r²SCAN+rVV10": 6.24, "PBE0-D3(BJ)": 7.77}}, "before the top": {"distances_Å": {"M–X": 1.62, "M–Y": 3.66, "Y–H": 0.95, "X–H": 2.75}, "Bader_charges": {"M": 3.15, "X": -1.64, "Y": -0.8, "H": 0.76}, "Y's_neighbours_Å": "H 0.95", "gap_at_Γ_eV": {"r²SCAN+rVV10": 6.19, "PBE0-D3(BJ)": 7.71}}, "top": {"distances_Å": {"M–X": 1.81, "M–Y": 1.92, "Y–H": 1.41, "X–H": 1.04}, "Bader_charges": {"M": 3.14, "X": -1.56, "Y": -0.83, "H": 0.69}, "gap_at_Γ_eV": {"r²SCAN+rVV10": 5.96, "PBE0-D3(BJ)": 7.48}}, "products": {"distances_Å": {"M–X": 3.41, "M–Y": 1.6, "Y–H": 3.04, "X–H": 0.97}, "Bader_charges": {"M": 3.15, "X": -1.46, "Y": -0.86, "H": 0.64}, "Y's_neighbours_Å": "Si 1.60", "gap_at_Γ_eV": {"r²SCAN+rVV10": 6.09, "PBE0-D3(BJ)": 7.64}}, "atoms_about_M_at_the_top_Å": "Si(M) 0.00 0.00 0.00; O 1.04 0.93 -0.88; O 0.35 0.55 1.55; O(X) -1.64 0.75 0.08; C 0.27 -1.82 0.17; F(Y) -0.91 -0.38 -1.64; H(H) -1.80 0.40 -0.89; H 0.62 -2.23 -0.78; H -0.68 -2.32 0.39; H 0.98 -2.06 0.95; Si 2.48 0.54 -1.48; Si -2.99 1.01 1.07; O -2.88 -0.02 2.31; H -1.03 -2.86 -2.71; O -2.95 2.54 1.56; H -4.38 -0.37 -0.40; C -4.42 0.65 -0.01; H -4.47 1.34 -0.87", "rates": {"25 °C": {"log10_prefactor_per_s": 12.2, "log10_rate_once_there_per_s": -11.6, "log10_rate_at_1_bar_per_s": -11.6, "its_range_over_the_methods": [-13.3, -10.8], "free_energy_of_reaction_eV": 0.14}, "400 °C": {"log10_prefactor_per_s": 11.9, "log10_rate_once_there_per_s": 1.3, "log10_rate_at_1_bar_per_s": -1.7, "its_range_over_the_methods": [-2.7, -1.6], "free_energy_of_reaction_eV": 0.67}, "900 °C": {"log10_prefactor_per_s": 11.7, "log10_rate_once_there_per_s": 5.7, "log10_rate_at_1_bar_per_s": 1.4, "its_range_over_the_methods": [0.8, 1.4], "free_energy_of_reaction_eV": 1.35}}}}, {"cell": 2, "atoms_M_and_X": [23, 89], "chosen_for": "a low top", "outcome": "The path has 2 saddles.", "over_the_free_gas_and_the_bare_film_eV": {"before the top": {"r²SCAN+rVV10": -0.49, "r²SCAN": -0.38, "rev-vdW-DF2": -0.4, "PBE0-D3(BJ)": -0.38}, "top": {"r²SCAN+rVV10": 0.61, "r²SCAN": 0.74, "rev-vdW-DF2": 0.63, "PBE0-D3(BJ)": 0.8}, "products": {"r²SCAN+rVV10": -0.25, "r²SCAN": -0.13, "rev-vdW-DF2": -0.2, "PBE0-D3(BJ)": -0.15}}, "barrier_eV": {"r²SCAN+rVV10": 1.1, "r²SCAN": 1.12, "rev-vdW-DF2": 1.03, "PBE0-D3(BJ)": 1.19}, "r²SCAN+rVV10": {"zero-point_energies_to_add_eV": {"before the top": 0.07, "top": 0.02, "products": 0.09}, "top's_imaginary_wavenumber_with_the_rest_of_the_film_held_per_cm": 224, "each_step's_start,_saddle_and_end_over_the_path's_start,_at_the_search's_settings,_eV": [[0.0, 1.04, 0.83], [0.84, 0.94, 0.29]], "bare_film": {"M's_neighbours_Å": "O 1.62, O 1.62, O 1.63, C 1.84", "X's_neighbours_Å": "Si 1.62, Si 1.63", "angles_at_X_from_M_degrees": [136], "distances_Å": {"M–X": 1.62}, "Bader_charges": {"M": 3.15, "X": -1.64}, "gap_at_Γ_eV": {"r²SCAN+rVV10": 6.22, "PBE0-D3(BJ)": 7.7}}, "before the top": {"distances_Å": {"M–X": 1.65, "M–Y": 3.43, "Y–H": 0.96, "X–H": 1.63}, "Bader_charges": {"M": 3.15, "X": -1.63, "Y": -0.81, "H": 0.76}, "Y's_neighbours_Å": "H 0.96", "gap_at_Γ_eV": {"r²SCAN+rVV10": 6.28, "PBE0-D3(BJ)": 7.78}}, "top": {"distances_Å": {"M–X": 1.77, "M–Y": 1.99, "Y–H": 1.37, "X–H": 1.06}, "Bader_charges": {"M": 3.14, "X": -1.57, "Y": -0.82, "H": 0.7}, "gap_at_Γ_eV": {"r²SCAN+rVV10": 6.07, "PBE0-D3(BJ)": 7.54}}, "products": {"distances_Å": {"M–X": 3.39, "M–Y": 1.6, "Y–H": 2.59, "X–H": 0.97}, "Bader_charges": {"M": 3.15, "X": -1.48, "Y": -0.86, "H": 0.66}, "Y's_neighbours_Å": "Si 1.60", "gap_at_Γ_eV": {"r²SCAN+rVV10": 5.97, "PBE0-D3(BJ)": 7.51}}, "atoms_about_M_at_the_top_Å": "Si(M) 0.00 0.00 0.00; O -0.41 1.31 -0.89; O -1.51 -0.45 0.55; O(X) 0.16 -1.50 -0.92; C 1.00 0.16 1.55; F(Y) 1.75 -0.02 -0.95; H(H) 1.10 -1.18 -1.28; H 1.69 -0.68 1.63; H 1.61 1.07 1.51; H 0.37 0.18 2.44; Si 0.37 2.42 -1.78; Si -0.66 -2.95 -1.16; O 1.80 2.73 -1.05; H 3.79 0.08 0.37; O -1.97 -2.62 -2.02; C -1.01 -3.76 0.44; O 1.60 -0.53 -3.87; O 0.38 -3.81 -2.05", "rates": {"25 °C": {"log10_prefactor_per_s": 12.8, "log10_rate_once_there_per_s": -5.9, "log10_rate_at_1_bar_per_s": -5.9, "its_range_over_the_methods": [-8.3, -5.4], "free_energy_of_reaction_eV": 0.25}, "400 °C": {"log10_prefactor_per_s": 12.3, "log10_rate_once_there_per_s": 4.0, "log10_rate_at_1_bar_per_s": 0.7, "its_range_over_the_methods": [-0.8, 0.7], "free_energy_of_reaction_eV": 0.79}, "900 °C": {"log10_prefactor_per_s": 12.1, "log10_rate_once_there_per_s": 7.4, "log10_rate_at_1_bar_per_s": 2.7, "its_range_over_the_methods": [1.9, 2.7], "free_energy_of_reaction_eV": 1.48}}}}, {"cell": 3, "atoms_M_and_X": [1, 77], "chosen_for": "a low top", "outcome": "The path has one saddle.", "over_the_free_gas_and_the_bare_film_eV": {"before the top": {"r²SCAN+rVV10": -0.39, "r²SCAN": -0.27, "rev-vdW-DF2": -0.26, "PBE0-D3(BJ)": -0.26}, "top": {"r²SCAN+rVV10": 0.62, "r²SCAN": 0.75, "rev-vdW-DF2": 0.66, "PBE0-D3(BJ)": 0.8}, "products": {"r²SCAN+rVV10": -0.67, "r²SCAN": -0.65, "rev-vdW-DF2": -0.59, "PBE0-D3(BJ)": -0.56}}, "barrier_eV": {"r²SCAN+rVV10": 1.01, "r²SCAN": 1.03, "rev-vdW-DF2": 0.92, "PBE0-D3(BJ)": 1.06}, "r²SCAN+rVV10": {"zero-point_energies_to_add_eV": {"before the top": 0.08, "top": 0.01, "products": 0.08}, "top's_imaginary_wavenumber_with_the_rest_of_the_film_held_per_cm": 279, "bare_film": {"M's_neighbours_Å": "O 1.63, O 1.64, O 1.64, C 1.83", "X's_neighbours_Å": "Si 1.63, Si 1.64", "angles_at_X_from_M_degrees": [128], "distances_Å": {"M–X": 1.64}, "Bader_charges": {"M": 3.14, "X": -1.64}, "gap_at_Γ_eV": {"r²SCAN+rVV10": 6.33, "PBE0-D3(BJ)": 7.82}}, "before the top": {"distances_Å": {"M–X": 1.68, "M–Y": 3.33, "Y–H": 0.96, "X–H": 1.62}, "Bader_charges": {"M": 3.14, "X": -1.63, "Y": -0.81, "H": 0.77}, "Y's_neighbours_Å": "H 0.96", "gap_at_Γ_eV": {"r²SCAN+rVV10": 6.21, "PBE0-D3(BJ)": 7.71}}, "top": {"distances_Å": {"M–X": 1.8, "M–Y": 2.0, "Y–H": 1.34, "X–H": 1.07}, "Bader_charges": {"M": 3.14, "X": -1.58, "Y": -0.82, "H": 0.7}, "gap_at_Γ_eV": {"r²SCAN+rVV10": 6.26, "PBE0-D3(BJ)": 7.76}}, "products": {"distances_Å": {"M–X": 3.17, "M–Y": 1.6, "Y–H": 2.86, "X–H": 0.97}, "Bader_charges": {"M": 3.16, "X": -1.47, "Y": -0.85, "H": 0.66}, "Y's_neighbours_Å": "Si 1.60", "gap_at_Γ_eV": {"r²SCAN+rVV10": 6.26, "PBE0-D3(BJ)": 7.75}}, "atoms_about_M_at_the_top_Å": "Si(M) 0.00 0.00 0.00; O 1.44 0.66 0.38; O 0.34 -1.63 0.13; O(X) -1.09 -0.02 1.43; C -0.65 0.08 -1.72; F(Y) -0.86 1.79 0.25; H(H) -1.33 1.01 1.23; H -1.73 -0.12 -1.70; H -0.52 1.08 -2.14; H -0.18 -0.67 -2.36; Si -1.37 -1.02 2.74; O -0.22 -2.14 2.64; O 1.63 3.26 1.03; H -1.50 3.66 1.31; O -2.84 -1.63 2.59; O -1.20 -0.16 4.09; H -2.35 3.44 -1.35; O -2.52 1.96 3.35", "rates": {"25 °C": {"log10_prefactor_per_s": 13.3, "log10_rate_once_there_per_s": -3.7, "log10_rate_at_1_bar_per_s": -5.0, "its_range_over_the_methods": [-8.1, -5.0], "free_energy_of_reaction_eV": -0.19}, "400 °C": {"log10_prefactor_per_s": 12.7, "log10_rate_once_there_per_s": 5.2, "log10_rate_at_1_bar_per_s": 0.7, "its_range_over_the_methods": [-0.6, 0.7], "free_energy_of_reaction_eV": 0.34}, "900 °C": {"log10_prefactor_per_s": 12.5, "log10_rate_once_there_per_s": 8.2, "log10_rate_at_1_bar_per_s": 2.8, "its_range_over_the_methods": [2.0, 2.8], "free_energy_of_reaction_eV": 1.0}}}}, {"cell": 3, "atoms_M_and_X": [5, 58], "chosen_for": "being typical", "outcome": "The path has one saddle.", "over_the_free_gas_and_the_bare_film_eV": {"before the top": {"r²SCAN+rVV10": -0.46, "r²SCAN": -0.36, "rev-vdW-DF2": -0.41, "PBE0-D3(BJ)": -0.38}, "top": {"r²SCAN+rVV10": 0.88, "r²SCAN": 1.0, "rev-vdW-DF2": 0.91, "PBE0-D3(BJ)": 1.04}, "products": {"r²SCAN+rVV10": -0.37, "r²SCAN": -0.26, "rev-vdW-DF2": -0.26, "PBE0-D3(BJ)": -0.2}}, "barrier_eV": {"r²SCAN+rVV10": 1.34, "r²SCAN": 1.36, "rev-vdW-DF2": 1.32, "PBE0-D3(BJ)": 1.42}, "r²SCAN+rVV10": {"zero-point_energies_to_add_eV": {"before the top": 0.08, "top": 0.01, "products": 0.1}, "top's_imaginary_wavenumber_with_the_rest_of_the_film_held_per_cm": 320, "bare_film": {"M's_neighbours_Å": "O 1.63, O 1.63, O 1.63, C 1.84", "X's_neighbours_Å": "Si 1.63, Si 1.63", "angles_at_X_from_M_degrees": [133], "distances_Å": {"M–X": 1.63}, "Bader_charges": {"M": 3.15, "X": -1.64}, "gap_at_Γ_eV": {"r²SCAN+rVV10": 6.33, "PBE0-D3(BJ)": 7.82}}, "before the top": {"distances_Å": {"M–X": 1.65, "M–Y": 3.44, "Y–H": 0.96, "X–H": 1.58}, "Bader_charges": {"M": 3.14, "X": -1.63, "Y": -0.81, "H": 0.76}, "Y's_neighbours_Å": "H 0.96", "gap_at_Γ_eV": {"r²SCAN+rVV10": 6.35, "PBE0-D3(BJ)": 7.84}}, "top": {"distances_Å": {"M–X": 1.78, "M–Y": 1.98, "Y–H": 1.32, "X–H": 1.08}, "Bader_charges": {"M": 3.14, "X": -1.57, "Y": -0.81, "H": 0.69}, "gap_at_Γ_eV": {"r²SCAN+rVV10": 6.27, "PBE0-D3(BJ)": 7.8}}, "products": {"distances_Å": {"M–X": 2.97, "M–Y": 1.6, "Y–H": 3.3, "X–H": 0.97}, "Bader_charges": {"M": 3.16, "X": -1.47, "Y": -0.86, "H": 0.66}, "Y's_neighbours_Å": "Si 1.60", "gap_at_Γ_eV": {"r²SCAN+rVV10": 6.31, "PBE0-D3(BJ)": 7.82}}, "atoms_about_M_at_the_top_Å": "Si(M) 0.00 0.00 0.00; O 1.55 -0.49 0.19; O -0.88 -1.34 0.46; O(X) -0.42 -0.29 -1.70; C -0.66 1.30 1.12; F(Y) 0.61 1.51 -1.11; H(H) 0.09 0.63 -1.94; H 0.16 1.96 1.42; H -1.13 0.86 2.01; H -1.40 1.93 0.62; H -2.91 0.98 -0.79; Si -0.96 -1.61 -2.60; H 2.95 0.54 -1.99; O -0.19 -2.93 -2.16; O -2.53 -1.76 -2.31; H 3.57 1.68 -0.80; H 2.66 2.27 -2.19; C 3.41 1.53 -1.88; H 0.71 1.65 -3.78; O -0.61 -1.23 -4.12; H 1.47 4.30 -1.73; C 0.85 1.15 -4.74", "rates": {"25 °C": {"log10_prefactor_per_s": 13.1, "log10_rate_once_there_per_s": -9.7, "log10_rate_at_1_bar_per_s": -9.9, "its_range_over_the_methods": [-12.1, -9.9], "free_energy_of_reaction_eV": 0.13}, "400 °C": {"log10_prefactor_per_s": 12.5, "log10_rate_once_there_per_s": 2.4, "log10_rate_at_1_bar_per_s": -1.3, "its_range_over_the_methods": [-2.4, -1.3], "free_energy_of_reaction_eV": 0.69}, "900 °C": {"log10_prefactor_per_s": 12.3, "log10_rate_once_there_per_s": 6.5, "log10_rate_at_1_bar_per_s": 1.7, "its_range_over_the_methods": [1.0, 1.7], "free_energy_of_reaction_eV": 1.4}}}}, {"cell": 3, "atoms_M_and_X": [9, 72], "chosen_for": "being typical", "outcome": "The path has one saddle.", "over_the_free_gas_and_the_bare_film_eV": {"before the top": {"r²SCAN+rVV10": -0.43, "r²SCAN": -0.36, "rev-vdW-DF2": -0.39, "PBE0-D3(BJ)": -0.39}, "top": {"r²SCAN+rVV10": 0.89, "r²SCAN": 1.02, "rev-vdW-DF2": 0.88, "PBE0-D3(BJ)": 1.05}, "products": {"r²SCAN+rVV10": -0.22, "r²SCAN": -0.09, "rev-vdW-DF2": -0.09, "PBE0-D3(BJ)": -0.08}}, "barrier_eV": {"r²SCAN+rVV10": 1.31, "r²SCAN": 1.37, "rev-vdW-DF2": 1.28, "PBE0-D3(BJ)": 1.44}, "r²SCAN+rVV10": {"zero-point_energies_to_add_eV": {"before the top": 0.07, "top": 0.02, "products": 0.09}, "top's_imaginary_wavenumber_with_the_rest_of_the_film_held_per_cm": 261, "bare_film": {"M's_neighbours_Å": "O 1.62, O 1.62, O 1.63, C 1.84", "X's_neighbours_Å": "Si 1.62, Si 1.62", "angles_at_X_from_M_degrees": [141], "distances_Å": {"M–X": 1.62}, "Bader_charges": {"M": 3.15, "X": -1.64}, "gap_at_Γ_eV": {"r²SCAN+rVV10": 6.33, "PBE0-D3(BJ)": 7.82}}, "before the top": {"distances_Å": {"M–X": 1.65, "M–Y": 3.56, "Y–H": 0.95, "X–H": 1.68}, "Bader_charges": {"M": 3.14, "X": -1.63, "Y": -0.8, "H": 0.76}, "Y's_neighbours_Å": "H 0.95", "gap_at_Γ_eV": {"r²SCAN+rVV10": 6.39, "PBE0-D3(BJ)": 7.92}}, "top": {"distances_Å": {"M–X": 1.8, "M–Y": 1.95, "Y–H": 1.3, "X–H": 1.09}, "Bader_charges": {"M": 3.14, "X": -1.55, "Y": -0.81, "H": 0.68}, "gap_at_Γ_eV": {"r²SCAN+rVV10": 6.07, "PBE0-D3(BJ)": 7.59}}, "products": {"distances_Å": {"M–X": 3.32, "M–Y": 1.59, "Y–H": 2.57, "X–H": 0.97}, "Bader_charges": {"M": 3.15, "X": -1.48, "Y": -0.85, "H": 0.67}, "Y's_neighbours_Å": "Si 1.59", "gap_at_Γ_eV": {"r²SCAN+rVV10": 6.21, "PBE0-D3(BJ)": 7.7}}, "atoms_about_M_at_the_top_Å": "Si(M) 0.00 0.00 0.00; O -0.63 -1.33 0.70; O 1.12 -0.65 -1.05; O(X) -1.06 0.47 -1.37; C 1.10 1.11 1.01; F(Y) -1.48 1.08 0.67; H(H) -1.65 0.98 -0.62; H 1.96 0.55 1.37; H 1.49 1.93 0.39; H 0.57 1.55 1.86; Si -1.85 -0.33 -2.63; C -0.95 -1.84 -3.13; O -3.33 -0.67 -2.08; O -1.94 0.77 -3.81; H -3.85 2.04 -0.59; O -4.18 0.79 1.76", "rates": {"25 °C": {"log10_prefactor_per_s": 12.7, "log10_rate_once_there_per_s": -9.5, "log10_rate_at_1_bar_per_s": -9.9, "its_range_over_the_methods": [-12.4, -9.7], "free_energy_of_reaction_eV": 0.28}, "400 °C": {"log10_prefactor_per_s": 12.1, "log10_rate_once_there_per_s": 2.3, "log10_rate_at_1_bar_per_s": -1.4, "its_range_over_the_methods": [-2.6, -1.4], "free_energy_of_reaction_eV": 0.82}, "900 °C": {"log10_prefactor_per_s": 11.9, "log10_rate_once_there_per_s": 6.3, "log10_rate_at_1_bar_per_s": 1.5, "its_range_over_the_methods": [0.9, 1.6], "free_energy_of_reaction_eV": 1.52}}}}, {"cell": 3, "atoms_M_and_X": [18, 83], "chosen_for": "low products", "outcome": "The path has 2 saddles.", "over_the_free_gas_and_the_bare_film_eV": {"before the top": {"r²SCAN+rVV10": -0.38, "r²SCAN": -0.29, "rev-vdW-DF2": -0.34, "PBE0-D3(BJ)": -0.33}, "top": {"r²SCAN+rVV10": 0.82, "r²SCAN": 0.92, "rev-vdW-DF2": 0.81, "PBE0-D3(BJ)": 0.95}, "products": {"r²SCAN+rVV10": -0.67, "r²SCAN": -0.6, "rev-vdW-DF2": -0.63, "PBE0-D3(BJ)": -0.64}}, "barrier_eV": {"r²SCAN+rVV10": 1.2, "r²SCAN": 1.21, "rev-vdW-DF2": 1.15, "PBE0-D3(BJ)": 1.28}, "r²SCAN+rVV10": {"zero-point_energies_to_add_eV": {"before the top": 0.07, "top": 0.01, "products": 0.1}, "top's_imaginary_wavenumber_with_the_rest_of_the_film_held_per_cm": 378, "each_step's_start,_saddle_and_end_over_the_path's_start,_at_the_search's_settings,_eV": [[0.0, 1.14, 0.93], [0.93, 0.93, -0.31]], "bare_film": {"M's_neighbours_Å": "O 1.63, O 1.63, O 1.63, C 1.83", "X's_neighbours_Å": "Si 1.61, Si 1.63", "angles_at_X_from_M_degrees": [138], "distances_Å": {"M–X": 1.63}, "Bader_charges": {"M": 3.16, "X": -1.64}, "gap_at_Γ_eV": {"r²SCAN+rVV10": 6.33, "PBE0-D3(BJ)": 7.82}}, "before the top": {"distances_Å": {"M–X": 1.66, "M–Y": 3.44, "Y–H": 0.95, "X–H": 1.68}, "Bader_charges": {"M": 3.15, "X": -1.63, "Y": -0.79, "H": 0.75}, "Y's_neighbours_Å": "H 0.95", "gap_at_Γ_eV": {"r²SCAN+rVV10": 6.28, "PBE0-D3(BJ)": 7.8}}, "top": {"distances_Å": {"M–X": 1.79, "M–Y": 1.94, "Y–H": 1.32, "X–H": 1.08}, "Bader_charges": {"M": 3.15, "X": -1.56, "Y": -0.82, "H": 0.69}, "gap_at_Γ_eV": {"r²SCAN+rVV10": 6.27, "PBE0-D3(BJ)": 7.87}}, "products": {"distances_Å": {"M–X": 3.73, "M–Y": 1.61, "Y–H": 1.88, "X–H": 0.97}, "Bader_charges": {"M": 3.15, "X": -1.46, "Y": -0.85, "H": 0.66}, "Y's_neighbours_Å": "Si 1.61", "gap_at_Γ_eV": {"r²SCAN+rVV10": 6.3, "PBE0-D3(BJ)": 7.82}}, "atoms_about_M_at_the_top_Å": "Si(M) 0.00 0.00 0.00; O -0.89 1.33 -0.32; O -0.67 -0.47 1.47; O(X) -0.63 -1.50 -0.75; C 1.79 0.17 0.42; F(Y) 0.50 -0.05 -1.87; H(H) -0.21 -1.15 -1.68; H 2.25 -0.82 0.40; H 1.92 0.57 1.43; H 2.31 0.79 -0.30; Si -1.79 -2.62 -0.34; H 1.50 -2.77 -1.83; O -3.14 -1.90 0.12; O -1.20 -3.54 0.83; O -2.02 -3.47 -1.68", "rates": {"25 °C": {"log10_prefactor_per_s": 12.9, "log10_rate_once_there_per_s": -7.4, "log10_rate_at_1_bar_per_s": -8.5, "its_range_over_the_methods": [-10.6, -8.2], "free_energy_of_reaction_eV": -0.17}, "400 °C": {"log10_prefactor_per_s": 12.2, "log10_rate_once_there_per_s": 3.2, "log10_rate_at_1_bar_per_s": -0.8, "its_range_over_the_methods": [-1.7, -0.7], "free_energy_of_reaction_eV": 0.38}, "900 °C": {"log10_prefactor_per_s": 12.0, "log10_rate_once_there_per_s": 6.8, "log10_rate_at_1_bar_per_s": 1.9, "its_range_over_the_methods": [1.4, 2.0], "free_energy_of_reaction_eV": 1.08}}}}], "run_times": ["r²SCAN+rVV10 relaxation of the film alone, in VASP, 3 runs (144 atoms): 348 to 541 s each on 16 vCPUs (AMD EPYC).", "a search for the reaction's paths with the learned potential PET-MAD and D3(BJ), 3 runs (146 atoms): 5,011 to 6,198 s each on 8 vCPUs (AMD EPYC).", "r²SCAN+rVV10 search for the saddle and its two sides, in VASP, with the learned potential PET-MAD choosing the steps, 6 runs (146 atoms): 2,720 to 5,958 s each on 16 vCPUs (AMD EPYC).", "r²SCAN+rVV10 relaxation of the products, in VASP, with the learned potential PET-MAD choosing the steps, 6 runs (146 atoms): 419 to 1,024 s each on 16 vCPUs (AMD EPYC, Intel Xeon).", "single points in r²SCAN+rVV10, then rev-vdW-DF2, then r²SCAN, then PBE0-D3(BJ), in VASP, 22 runs (2 to 146 atoms): 238 to 3,438 s each on 16 vCPUs (AMD EPYC, Intel Xeon).", "r²SCAN+rVV10 vibrations of the reacting atoms, by finite differences, in VASP, 24 runs (144 to 146 atoms): 646 to 3,216 s each on 16 vCPUs (AMD EPYC, Intel Xeon).", "r²SCAN+rVV10 single points with no spin, opposed spins and as a triplet, in VASP, 12 runs (146 atoms): 564 to 2,637 s each on 16 vCPUs (AMD EPYC, Intel Xeon).", "r²SCAN+rVV10 relaxation of the film once the gas is taken out, in VASP, with the learned potential PET-MAD choosing the steps, 6 runs (144 atoms): 442 to 935 s each on 16 vCPUs (AMD EPYC, Intel Xeon).", "r²SCAN+rVV10 relaxation and vibrations of the free gas, in VASP (2 atoms): 341 s on 16 vCPUs (Intel Xeon)."]}